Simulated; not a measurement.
{"defect": "a vacancy of O", "place": "5.8 Å into the orthorhombic Hf₀.₅Zr₀.₅O₂ from interface 2, orthorhombic Hf₀.₅Zr₀.₅O₂(100) over amorphous Al₂O₃", "stack": "orthorhombic Hf₀.₅Zr₀.₅O₂(100) on amorphous Al₂O₃", "series": ["the O vacancy in a stack of orthorhombic Hf₀.₅Zr₀.₅O₂(100) on amorphous Al₂O₃, by its depth at interface 2, orthorhombic Hf₀.₅Zr₀.₅O₂(100) over amorphous Al₂O₃"], "model": "The clean cell has 285 atoms and is 11.3 × 11.3 Å in the plane. It repeats 13 Å of orthorhombic Hf₀.₅Zr₀.₅O₂ and 11 Å of amorphous Al₂O₃, with no vacuum. The periodic stack has 13 Å of orthorhombic Hf₀.₅Zr₀.₅O₂(100), at its own lattice, and 11 Å of amorphous Al₂O₃, with two abrupt interfaces and no hydrogen. The crystal's longest axis is normal to the interfaces, so it is polarised along them, and not across them. The glass was melted and quenched between the crystal's faces, with springs to keep the crystal whole, on the learned potential NEP89, and then annealed on the learned potential PET-MAD, while a restraint kept the layers from polarising along the normal. This one was chosen from 8 that r²SCAN relaxed, by their energies, gaps, built-in fields and odd coordinations. It was made with Hf, of which Zr then replaced half, in an ordered pattern. r²SCAN aged it by keeping whichever of 322 local disturbances lowered it, and relaxed its atoms and its period. The disorder of so small a cell leaves a built-in field of about 0.3 V/nm in the orthorhombic Hf₀.₅Zr₀.₅O₂, in r²SCAN. It is one model of many possible local structures.", "method": "Plane-wave PAW DFT in our DFT code, with waves that fade out about a cutoff of 510 eV and end at 561, the one k-point (¼, ¼, ¼) and 0.01 eV of Gaussian smearing. The meta-GGA r²SCAN and the screened hybrid HSE06 each relaxed all the atoms, at a fixed lattice. The learned potential PET-MAD, which knows no charge, relaxed 34 starts near this site and proposed 2 forms. Rough neutral single points, and then the relaxed states' orbitals, suggested which charges could be stable with the Fermi level between about 0.0 and 5.8 eV on HSE06's scale below. No charge past ±4 was tried, nor past ±2 in a cell that differs from the clean one only by an O atom or an added H. r²SCAN relaxed the likeliest forms, and some that were built by rule, with the charge +2, +1 or 0. In each charge that it held, it also relaxed any new form among the lowest two that another learned potential found from those forms and 32 or more distortions. That search had two rounds, whose starts and forms are counted together, repeats included. The second had more and other distortions, and handed up to twice as many forms to r²SCAN. HSE06 relaxed the lowest of them and further starts, with the charge +2, +1 or 0. Each charge's lowest state was then solved again, in every functional, with a free spin and a search for lower electronic states. A charge counts only if it stays at the defect. Its periodic images are removed by this study's own solution of Komsa and Pasquarello's model, with a Gaussian charge and a fitted dipole between layers of calculated permittivity, lined up at the far atoms. As a check, HSE06 relaxed each state again in a cell of twice the area, without that search. A layer's band edges are calculated apart, in the same functional on a k-mesh, and lined up by the potential at its inner atoms. They are the bulk material's, and lack a thin layer's confinement, though a monolayer's are those of the lone sheet. A crystal's have r²SCAN's shift from spin–orbit coupling, which nothing else has, and a glass's lie in the tails of its bands. No energy has vibrations or temperature.", "known_errors": "Against 10 measured levels of dangling bonds at Si and SiC under SiO₂, HSE06 was 0.58 eV off on average (28% of the gap). That failed our check, as it did no better between like cases than predicting no change. On Si its +1/0 levels were on average 0.31 eV too low (28%), and its 0/−1 levels 0.13 eV too high (12%). On SiC those of a C adatom over a second-layer C, which may not be the measured centre, were 2.01 eV too high (62%). Against 46 measured levels of main-group defects in bulk crystals, placed in the middle of such stacks' channels, HSE06 gave a value for 43, and was 0.13 eV off on average (7% of the gap). That missed our marks, but beat predicting no change between like cases. Against 24 measured levels of transition metals placed likewise, HSE06 was 0.18 eV off on average (13% of the gap). That passed our check. Against 9 measured levels in insulators, which are less surely assigned, HSE06 gave a value for 7, and was 0.54 eV off on average (8% of the insulator's calculated gap), mostly too low. That missed our marks, but beat predicting no change between like cases. Against 36 measured valence offsets at insulators, HSE06 was 0.73 eV off on average (36% of their size), mostly too low. That missed our marks, but beat predicting no change between like cases. HSE06's isotropic hyperfine couplings were a median of 22% from 9 measured ones. That missed our marks, but beat predicting no change between like cases. A 4×4 k-mesh moved r²SCAN's formation energies of seven defects by up to 0.03 eV (about 1%) in a stack on Si that is 12 Å wide, and a Si vacancy's by 0.18 eV (about 5%) in one of 11 Å. The search for forms had one round unless the method says two, and it can miss a lower one, above all in a glass. After one round, a harder search put some charge over 0.1 eV lower in r²SCAN in 18 of 70 random defects, by 0.55 eV on average (19% of those formation energies) and up to 1.3. After two, a third round did so in 8 of 50 others, by 0.47 eV on average (23% of those formation energies) and up to 1.0. A state with fewer than two unpaired electrons had our DFT code's light search for lower electronic states, and its standard one lowered none of 180 such states. In 139 defects, VASP's r²SCAN levels on the same structures differed by 0.02 eV on average (0.8% of the first layer's HSE06 gap).", "notes": ["In HSE06 the valence band of amorphous Al₂O₃ reaches into the gap of orthorhombic Hf₀.₅Zr₀.₅O₂, to 0.59 eV, so a level or a Fermi level under that lies in that band."], "conventions": "Edges, levels and orbitals count from each functional's own valence edge of orthorhombic Hf₀.₅Zr₀.₅O₂, where that layer comes nearest to the defect. A formation energy has the Fermi level there, and exchanges atoms with O₂ molecules. Atoms keep their numbers in the clean stack. The near atoms' places count from the defect's centre, with z across the layers. Each is at its periodic image nearest that, so a bond may cross the cell's edge. An IAO charge is an atom's charge in our DFT code's intrinsic atomic orbitals. A distortion includes any shift of whole layers against each other, which so small a cell can exaggerate.", "the_site_in_the_clean_stack_in_HSE06": {"atoms": [{"atom": "O59", "bonds_angstrom": ["Hf 2.033", "Zr 2.116", "Hf 2.172"], "bond_angles_degrees": [106.1, 124.4, 129.5], "iao_charge": -0.79}], "distances_between_its_neighbours_angstrom": [3.43, 3.67, 3.8]}, "band_edges_eV": {"HSE06": {"orthorhombic Hf₀.₅Zr₀.₅O₂": {"valence": 0.0, "conduction": 5.57}, "amorphous Al₂O₃": {"valence": 0.59, "conduction": 6.03}}, "HISS": {"orthorhombic Hf₀.₅Zr₀.₅O₂": {"valence": 0.0, "conduction": 6.44}, "amorphous Al₂O₃": {"valence": 0.6, "conduction": 7.11}}, "TASK": {"orthorhombic Hf₀.₅Zr₀.₅O₂": {"valence": 0.0, "conduction": 5.2}, "amorphous Al₂O₃": {"valence": 0.69, "conduction": 6.8}}, "r²SCAN": {"orthorhombic Hf₀.₅Zr₀.₅O₂": {"valence": 0.0, "conduction": 4.45}, "amorphous Al₂O₃": {"valence": 0.68, "conduction": 5.05}}, "G₀W₀ from HSE06, in the bulk crystal, on HSE06's scale, with no like correction to the defect's levels": {"known_error": "G₀W₀'s edges aren't shown to be better than the hybrids'. It has no vertex terms or vibrations, its gap of Si is 1.41 eV, or 26% over the 1.12 measured at room temperature, and a start from r²SCAN made seven crystals' gaps 6 to 15% narrower.", "orthorhombic Hf₀.₅Zr₀.₅O₂": {"valence": -0.77, "conduction": 5.62}}}, "lowest held charges as the Fermi level rises through the gap of orthorhombic Hf₀.₅Zr₀.₅O₂": {"HSE06": ["+2", "+1", "0"], "HISS": ["+2", "+1", "0"], "TASK": ["+2", "+1", "0"], "r²SCAN": ["+2", "+1", "0"]}, "charge_transition_levels": [{"charges": "+2/+1", "eV": {"HSE06": 3.73, "HISS": 4.33, "TASK": 3.31, "r²SCAN": 2.94}, "against orthorhombic Hf₀.₅Zr₀.₅O₂": {"in the gap": ["HSE06", "HISS", "TASK", "r²SCAN"]}, "in_HSE06": {"both_charges_can_be_the_lowest": true, "mass_weighted_distortion_angstrom_root_u": 3.9, "from the edges of orthorhombic Hf₀.₅Zr₀.₅O₂, eV": {"over_valence": 3.73, "under_conduction": 1.84}, "from the edges of amorphous Al₂O₃, eV": {"over_valence": 3.14, "under_conduction": 2.3}, "at the fixed atoms of charge +2": {"vertical_level_eV": 4.93, "relaxation_energy_eV": 1.2}, "at the fixed atoms of charge +1": {"vertical_level_eV": 2.5, "relaxation_energy_eV": 1.23}, "eV in a cell of twice the area": 3.73}}, {"charges": "+1/0", "eV": {"HSE06": 4.12, "HISS": 4.78, "TASK": 3.76, "r²SCAN": 3.38}, "against orthorhombic Hf₀.₅Zr₀.₅O₂": {"in the gap": ["HSE06", "HISS", "TASK", "r²SCAN"]}, "in_HSE06": {"both_charges_can_be_the_lowest": true, "mass_weighted_distortion_angstrom_root_u": 3.4, "from the edges of orthorhombic Hf₀.₅Zr₀.₅O₂, eV": {"over_valence": 4.12, "under_conduction": 1.44}, "from the edges of amorphous Al₂O₃, eV": {"over_valence": 3.53, "under_conduction": 1.91}, "at the fixed atoms of charge +1": {"vertical_level_eV": 5.07, "relaxation_energy_eV": 0.94}, "at the fixed atoms of charge 0": {"vertical_level_eV": 3.1, "relaxation_energy_eV": 1.03}, "eV in a cell of twice the area": 4.12}}], "U = E(q+1) + E(q−1) − 2E(q), in eV, by q": {"+1": {"HSE06": 0.4, "HISS": 0.45, "TASK": 0.45, "r²SCAN": 0.44}}, "charge_states": [{"charge": "+2", "formation_energy_eV": {"HSE06": -1.37, "HISS": -2.2, "r²SCAN": 0.43}, "in_HSE06": {"net_spin_moment_mu_B": 0, "atoms": [{"atom": "Hf29", "bonds_angstrom": {"O80": 2.03, "O67": 2.063, "O51": 2.092, "O70": 2.097, "O90": 2.104, "O78": 2.189}, "iao_charge": 1.53, "iao_charge_in_the_clean_stack": 1.55}, {"atom": "Zr24", "bonds_angstrom": {"O55": 2.028, "O64": 2.034, "O66": 2.076, "O72": 2.143, "O87": 2.156, "O71": 2.195}, "iao_charge": 1.6, "iao_charge_in_the_clean_stack": 1.62}, {"atom": "Hf20", "bonds_angstrom": {"O101": 1.974, "O71": 2.051, "O89": 2.057, "O93": 2.065, "O118": 2.214, "O65": 2.24, "O121": 2.805}, "iao_charge": 1.53, "iao_charge_in_the_clean_stack": 1.56}], "distances_across_the_defect_angstrom": {"Zr24–Hf20": 3.84, "Hf29–Zr24": 4.09, "Hf29–Hf20": 4.21}, "new_bonds_angstrom": {"Hf20–O121": 2.81}, "largest_move_of_a_host_atom_angstrom": {"within 5 Å": 0.38, "beyond": 0.11}, "localised_orbitals": [{"eV": 4.76, "spin": "both", "filling": 0.0, "share_on_the_near_atoms": 0.79, "largest_shares": {"Zr24": 0.22, "Hf29": 0.14, "O71": 0.07, "O90": 0.07}}], "included_correction_for_periodic_images_eV": 0.16, "near_atoms_angstrom": {"O71": [-1.54, 1.42, -0.73], "Hf29": [1.31, -1.57, 1.02], "Zr24": [-0.07, 2.27, 0.65], "Hf20": [-1.38, -0.23, -1.94], "O89": [-0.86, -2.0, -1.02], "O90": [0.58, -0.17, 2.41], "O78": [2.45, -0.66, -0.62], "O93": [0.54, -0.05, -2.67], "O66": [-1.54, 1.42, 1.83], "O87": [1.16, 2.28, -1.13], "O51": [-0.52, -2.45, 1.52], "O65": [-2.97, -0.68, -0.43], "O55": [1.77, 2.04, 1.48], "Zr13": [2.31, 0.94, -2.12], "Zr25": [-2.36, -2.39, 0.58], "O67": [1.53, -3.04, -0.41], "Hf26": [-3.34, 0.88, 0.89], "O70": [3.02, -0.9, 2.02], "O64": [-0.73, 3.87, -0.42], "O118": [-1.68, 1.39, -3.42], "O80": [1.86, -3.12, 2.2], "O101": [-2.92, -0.84, -3.01], "O72": [-0.39, 3.7, 2.21], "O121": [-0.63, -2.33, -3.65]}}, "change of HSE06's formation energy in a cell of twice the area, eV": 0.0}, {"charge": "+1", "formation_energy_eV": {"HSE06": 2.36, "HISS": 2.13, "r²SCAN": 3.37}, "in_HSE06": {"net_spin_moment_mu_B": 1, "atoms": [{"atom": "Hf29", "bonds_angstrom": {"O67": 2.091, "O70": 2.107, "O51": 2.109, "O90": 2.125, "O80": 2.129, "O78": 2.205}, "iao_charge": 1.41, "iao_charge_in_the_clean_stack": 1.55}, {"atom": "Zr24", "bonds_angstrom": {"O55": 2.034, "O64": 2.086, "O66": 2.09, "O87": 2.156, "O71": 2.222, "O72": 2.232}, "iao_charge": 1.45, "iao_charge_in_the_clean_stack": 1.62}, {"atom": "Hf20", "bonds_angstrom": {"O101": 2.002, "O71": 2.063, "O93": 2.069, "O89": 2.08, "O65": 2.227, "O118": 2.243}, "iao_charge": 1.46, "iao_charge_in_the_clean_stack": 1.56}], "distances_across_the_defect_angstrom": {"Zr24–Hf20": 3.64, "Hf29–Zr24": 3.85, "Hf29–Hf20": 4.02}, "largest_move_of_a_host_atom_angstrom": {"within 5 Å": 0.18, "beyond": 0.06}, "hirshfeld_spins": {"Zr24": 0.27, "Hf29": 0.26, "Hf20": 0.14}, "hyperfine_couplings_MHz": [{"atom": "Hf29", "isotope": "Hf-177", "isotropic": 170.6, "principal_values": [157.9, 160.3, 193.7]}, {"atom": "Zr24", "isotope": "Zr-91", "isotropic": -82.1, "principal_values": [-104.4, -73.1, -68.7]}, {"atom": "Hf20", "isotope": "Hf-177", "isotropic": 22.3, "principal_values": [16.8, 17.9, 32.2]}, {"atom": "O90", "isotope": "O-17", "isotropic": -13.2, "principal_values": [-20.6, -9.6, -9.4]}], "localised_orbitals": [{"eV": 2.89, "spin": "up", "filling": 1.0, "share_on_the_near_atoms": 0.89, "largest_shares": {"Zr24": 0.22, "Hf29": 0.22, "Hf20": 0.09, "O71": 0.06}}, {"eV": 4.87, "spin": "down", "filling": 0.0, "share_on_the_near_atoms": 0.82, "largest_shares": {"Zr24": 0.2, "Hf29": 0.17, "Hf20": 0.1, "O71": 0.05}}], "included_correction_for_periodic_images_eV": 0.04, "near_atoms_angstrom": {"Hf29": [1.25, -1.44, 0.96], "Zr24": [-0.07, 2.16, 0.61], "Hf20": [-1.35, -0.21, -1.84], "O71": [-1.71, 1.49, -0.72], "O89": [-1.03, -2.13, -1.13], "O90": [0.62, -0.22, 2.57], "O78": [2.54, -0.67, -0.66], "O93": [0.55, -0.12, -2.66], "O66": [-1.55, 1.38, 1.86], "O87": [1.14, 2.28, -1.17], "O51": [-0.53, -2.43, 1.48], "O55": [1.77, 2.0, 1.47], "O65": [-2.99, -0.69, -0.41], "Zr13": [2.3, 0.92, -2.1], "O67": [1.5, -2.98, -0.44], "Zr25": [-2.37, -2.42, 0.57], "Hf26": [-3.34, 0.88, 0.89], "O70": [3.0, -0.88, 1.99], "O64": [-0.72, 3.84, -0.43], "O118": [-1.65, 1.4, -3.38], "O80": [1.83, -3.09, 2.17], "O101": [-2.87, -0.81, -2.99], "O72": [-0.4, 3.67, 2.22]}}, "change of HSE06's formation energy in a cell of twice the area, eV": 0.0}, {"charge": "0", "formation_energy_eV": {"HSE06": 6.49, "HISS": 6.91, "r²SCAN": 6.75}, "in_HSE06": {"net_spin_moment_mu_B": 0, "atoms": [{"atom": "Hf29", "bonds_angstrom": {"O67": 2.109, "O51": 2.114, "O90": 2.137, "O70": 2.14, "O78": 2.223, "O80": 2.265}, "iao_charge": 1.32, "iao_charge_in_the_clean_stack": 1.55}, {"atom": "Zr24", "bonds_angstrom": {"O55": 2.039, "O66": 2.109, "O64": 2.145, "O87": 2.158, "O71": 2.23, "O72": 2.371}, "iao_charge": 1.32, "iao_charge_in_the_clean_stack": 1.62}, {"atom": "Hf20", "bonds_angstrom": {"O101": 2.063, "O93": 2.064, "O71": 2.072, "O89": 2.091, "O65": 2.261, "O118": 2.292}, "iao_charge": 1.38, "iao_charge_in_the_clean_stack": 1.56}], "distances_across_the_defect_angstrom": {"Zr24–Hf20": 3.45, "Hf29–Zr24": 3.62, "Hf29–Hf20": 3.79}, "largest_move_of_a_host_atom_angstrom": {"within 5 Å": 0.08, "beyond": 0.03}, "localised_orbitals": [{"eV": 3.39, "spin": "both", "filling": 1.0, "share_on_the_near_atoms": 0.89, "largest_shares": {"Zr24": 0.23, "Hf29": 0.23, "Hf20": 0.14, "O71": 0.04}}], "included_correction_for_periodic_images_eV": 0.0, "near_atoms_angstrom": {"Hf29": [1.17, -1.35, 0.88], "Zr24": [-0.06, 2.04, 0.57], "Hf20": [-1.29, -0.2, -1.76], "O71": [-1.81, 1.52, -0.72], "O90": [0.6, -0.22, 2.61], "O89": [-1.1, -2.2, -1.18], "O93": [0.55, -0.14, -2.69], "O78": [2.59, -0.69, -0.7], "O66": [-1.57, 1.39, 1.88], "O87": [1.15, 2.3, -1.2], "O51": [-0.54, -2.45, 1.46], "O55": [1.77, 1.99, 1.46], "O65": [-3.03, -0.71, -0.41], "Zr13": [2.28, 0.89, -2.08], "O67": [1.48, -2.95, -0.45], "Zr25": [-2.37, -2.42, 0.57], "Hf26": [-3.35, 0.88, 0.89], "O70": [2.96, -0.86, 1.95], "O64": [-0.73, 3.82, -0.43], "O118": [-1.63, 1.41, -3.36], "O101": [-2.85, -0.79, -2.97], "O80": [1.82, -3.1, 2.17], "O72": [-0.43, 3.68, 2.24]}}, "change of HSE06's formation energy in a cell of twice the area, eV": 0.0}], "agreement_of_the_functionals": {"formation_energies_of_one_sign": "2 of 3"}, "run_times": ["r²SCAN relaxation in our DFT code, 6 runs (284 to 285 atoms): 143 to 604 s each on 16 vCPUs (AMD EPYC, AMD EPYC 9755, Intel Xeon).", "search of the defect's forms with the learned potential PET-MAD, 2 runs (284 atoms): 193 to 194 s each on 16 vCPUs (AMD EPYC, Intel Xeon).", "r²SCAN single point with a search for lower states in our DFT code, 4 runs (284 to 285 atoms): 318 to 766 s each on 16 vCPUs (AMD EPYC, Intel Xeon).", "r²SCAN rough single points on the proposed forms in our DFT code, 2 runs (284 atoms): 43 to 89 s each on 16 vCPUs (AMD EPYC, Intel Xeon).", "relaxations with a learned potential, and not DFT, 6 runs (284 atoms): 7 to 13 s each on one shared H100.", "HSE06 relaxation in our DFT code, 3 runs (284 to 285 atoms): 685 to 881 s each on 16 vCPUs (AMD EPYC).", "HSE06 single point with a search for lower states in our DFT code (285 atoms): 51 s on one H200.", "HSE06 relaxation in our DFT code (284 atoms): 1,115 s on 32 vCPUs (Intel Xeon).", "HSE06 single point with a search for lower states in our DFT code, 7 runs (284 atoms): 983 to 3,900 s each on 32 vCPUs (AMD EPYC, AMD EPYC 9755, Intel Xeon).", "HISS single point with a search for lower states in our DFT code, 3 runs (284 atoms): 1,590 to 2,440 s each on 32 vCPUs (Intel Xeon).", "HISS single point with a search for lower states in our DFT code (285 atoms): 72 s on one H200.", "TASK single point with a search for lower states in our DFT code, 4 runs (284 to 285 atoms): 287 to 1,224 s each on 16 vCPUs (AMD EPYC, Intel Xeon, Intel Xeon 6975P-C).", "HSE06 relaxation in our DFT code, 4 runs (569 to 570 atoms): 32 to 103 s each on one H100."]}